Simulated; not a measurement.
{"formula": "Ga2ZrI6", "space_group": "R-3", "property": "one free layer's structure and bands, and the energy to peel it off the crystal", "method": {"name": "r²SCAN+rVV10, with HSE06 for the gap that is marked so", "program": "dft", "known_error": "In our tests its exfoliation energies lay within the wide scatter of measurements for three crystals and 35% under the one measurement for a fourth, the gaps of 11 monolayers were on average a fifth narrower than tunnelling spectra give on a substrate (which itself narrows them), and the ionisation energies of three dichalcogenides were within 0.15 eV of the usual values on a substrate, so that with the narrow gaps their affinities came out 0.4 to 0.6 eV too large, while wide-gap BN's ionisation energy was 1.5 eV too small. Those tests were all without HSE06."}, "notes": ["The layer's other figures leave out spin–orbit coupling.", "The shortest contact between the crystal's layers is I–I.", "The layer was relaxed with about 14 Å of vacuum between its images, keeping its symmetry, and wasn't tested for distortions or unstable vibrations. Its cell is converged to about 0.3% by its stress, with any steps made between relaxations in fixed cells.", "The space group and the ground state are the bulk crystal's, as are the sizes of the errors in the later notes, though their warnings about the method hold for the layer too.", "The remaining notes are on the crystal's structure and ground state.", "The gap of a halide in r²SCAN+rVV10 is typically 25 to 35% too narrow, by our tests."], "caution": "Some of these results are doubtful; see the notes after them.", "values": {"exfoliation_energy_meV_per_Å2": 12.5, "exfoliation_energy_meV_per_atom": 71, "layer_band_gap_eV": 1.36, "layer_gap_is_direct": null, "layer_least_direct_gap_eV": 1.38, "layer_least_direct_gap_at": "M", "layer_band_gap_hse06_eV": 1.79, "layer_band_gap_with_spin_orbit_eV": 1.32, "layer_ionisation_energy_eV": 5.43, "layer_electron_affinity_eV": 4.07, "layer_magnetic_order": "none", "layer_thickness_between_outermost_nuclei_Å": 3.35, "layer_strain_when_freed_percent": 0.0, "layer_spacing_in_the_crystal_Å": 6.58, "shortest_contact_between_layers_Å": 4.16}, "structure": {"free_layer": {"layer_group_in_its_standard_setting": "p-31m", "cell": {"a": 7.708, "b": 7.708, "gamma": 120.0}, "columns": ["element", "x", "y", "height_Å"], "atoms": [["Ga", 0.3333, 0.6667, 0.0], ["Ga", 0.6667, 0.3333, 0.0], ["Zr", 0.0, 0.0, 0.0], ["I", 0.0, 0.3032, -1.673], ["I", 0.3032, 0.0, -1.673], ["I", 0.6968, 0.6968, -1.673], ["I", 0.0, 0.6968, 1.673], ["I", 0.3032, 0.3032, 1.673], ["I", 0.6968, 0.0, 1.673]], "relaxed_in": "r²SCAN+rVV10"}, "bulk_crystal": {"cell": {"a": 7.708, "c": 19.737}, "sites": [["Ga", "6c", 0, 0, 0.3272], ["Zr", "3a", 0, 0, 0], ["I", "18f", -0.0179, 0.2943, 0.9157]], "relaxed_in": "r²SCAN+rVV10", "starting_structure": "a calculated one, made by putting other elements into a structure from the Materials Project or the Crystallography Open Database and relaxing it with the learned potential PET-OMat"}}, "ground_state": {"method": "r²SCAN+rVV10", "program": "dft", "energy_above_hull_meV_per_atom": 12, "magnetic_order": "none"}, "notes_on_the_results": {"notes": ["The layer's gap comes out indirect, with its valence top at M and its conduction bottom at K, but by under 0.1 eV, too little for the method to settle.", "In HSE06, by the DFT code, at the same positions and without spin–orbit coupling, the layer's gap is 1.79 eV, direct or nearly so. The crystal's gap in HSE06 is 1.67 eV.", "In the DFT code's r²SCAN+rVV10, the layer's gap is 1.32 eV with spin–orbit coupling and 1.36 eV without."]}, "run_times": {"this_property": ["r²SCAN+rVV10 single point, 12 runs (9 atoms): from 8 s to 28 s (both of those: 45 k-points) on 4 vCPUs, summing to 3.4 min.", "r²SCAN+rVV10 relaxation in a fixed cell (9 atoms, 9 k-points, cell with vacuum, 6 steps): 32 s on 4 vCPUs (Intel Xeon).", "r²SCAN+rVV10 single point with band energies, 4 runs (9 atoms, 9 k-points, cell with vacuum): from 8 s (bands at 31 k-points) to 30 s (bands at 39 k-points) on 16 vCPUs, summing to 79 s.", "HSE06 single point with band energies (9 atoms, 12 k-points, bands at 3 k-points, cell with vacuum): 58 s on 32 vCPUs (Intel Xeon).", "HSE06 single point with band energies (9 atoms, 4×4×4 k-mesh, bands at 3 k-points): 41 s on 16 vCPUs (Intel Xeon).", "r²SCAN+rVV10+SOC single point with band energies (9 atoms, 12 k-points, bands at 8 k-points, cell with vacuum): 11 s on 16 vCPUs (AMD EPYC).", "Together these used 82 vCPU-minutes."]}}